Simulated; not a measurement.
{"formula": "V4MoMn", "space_group": "P-3m1", "property": "relaxed structure and formation energy", "method": {"name": "r²SCAN", "program": "dft", "known_error": "On magnetic metals in our tests, it missed measured formation enthalpies by 0.08 eV per atom and volumes by 2% on average. Its competing phases and elements may have used any of our builds. Put on one zero, their energies agreed within 0.13 meV per atom in nine of ten, but about one magnetic run in fifty ended in another state."}, "notes": ["A learned potential took the relaxation's first steps, and DFT finished it. No distortion of lower symmetry was looked for, except any that an order of spins or orbitals brings, so the crystal may be unstable against one.", "The hull is built from a list of measured and predicted phases of these elements, in the same method. Most of those were relaxed by a learned potential and then loosely by DFT, which in a few left the potential's cell as it was.", "In our tests the cohesive energies of 22 transition metals missed by 0.4 eV per atom on average, and a compound carries its elements' errors in proportion.", "The states at the Fermi level are averaged over about 0.1 eV.", "A label such as V1 counts that element's sites, in the structure's order.", "The formation energy is relative to bcc V, bcc Mo and antiferromagnetic δ-Mn (lower in r²SCAN than its usual form).", "r²SCAN can give a metal moments that are too large, or that the real one lacks, and can choose the wrong order."], "caution": "Some of these results are doubtful; see the notes after them.", "values": {"formation_energy_eV_per_atom": -0.1, "energy_above_hull_meV_per_atom": 30, "cohesive_energy_eV_per_atom": 4.69, "band_gap_eV": 0.0, "states_at_fermi_level_per_eV_per_atom": 0.6, "unenhanced_sommerfeld_coefficient_mJ_per_K2_per_mol_of_atoms": 1.41, "density_g_per_cm3": 7.23, "volume_Å3_per_atom": 13.57, "magnetic_order": "antiferromagnetic", "kind_of_order_is_decided_in_this_method": true, "net_moment_μB_per_formula_unit": 0.0, "dimensions_of_bonding": 3, "is_polar": false, "nearest_neighbours_Å": {"V–Mn": 2.56, "V–Mo": 2.57}, "neighbours": {"V1": "3 Mo at 2.57 Å, 8 V at 2.57 to 3.01 Å and 3 Mn at 3.01 Å", "V2": "3 Mn at 2.56 Å, 8 V at 2.57 to 3.00 Å and 3 Mo at 3.01 Å", "Mo": "12 V (6 at 2.57 and 6 at 3.01 Å) and 2 Mn at 2.72 Å", "Mn": "12 V (6 at 2.56 and 6 at 3.01 Å) and 2 Mo at 2.72 Å"}, "lowest_mixture_of_other_formulas": [{"formula": "V3Mo2", "space_group": "R-3m", "share_of_atoms": 0.367, "formation_energy_eV_per_atom": -0.121, "structure_is_by_analogy": true}, {"formula": "VMn", "space_group": "Pm-3m", "share_of_atoms": 0.333, "formation_energy_eV_per_atom": -0.224, "structure_is_from": "the Materials Project"}, {"formula": "V14Mo", "space_group": "P-1", "share_of_atoms": 0.3, "formation_energy_eV_per_atom": -0.04, "structure_is_from": "our own calculations"}], "energy_above_that_mixture_meV_per_atom": 30}, "structure": {"cell": {"a": 4.16, "c": 5.434}, "sites": [["V", "2d", "1/3", "2/3", 0.167], ["V", "2d", "1/3", "2/3", 0.6649], ["Mo", "1a", 0, 0, 0], ["Mn", "1b", 0, 0, 0.5]], "relaxed_in": "r²SCAN", "before_relaxation": {"source": "a calculated one from the Alexandria database", "space_group": "P-3m1", "cell": {"a": 4.176, "c": 5.282}, "sites": [["V", "2d", "1/3", "2/3", 0.1672], ["V", "2d", "1/3", "2/3", 0.6545], ["Mo", "1a", 0, 0, 0], ["Mn", "1b", 0, 0, 0.5]]}}, "notes_on_the_results": {"notes": ["Another structure of this formula, one from OQMD in space group P4/mmm, lies 2 meV per atom below the crystal, which counts as a tie, and has nearly the same volume."]}, "run_times": {"relaxation_and_ground_state": ["The learned potential PET-OMat, first guess at the structure, which DFT may not use (6 atoms): 6 s on 4 vCPUs (AMD EPYC).", "r²SCAN single point, 5 runs (6 atoms, spin-polarised): from 35 s (144 k-points) to 2.2 min (486 k-points, light settings) on 4 vCPUs (Intel Xeon), summing to 6.3 min.", "r²SCAN relaxation, 4 runs (spin-polarised): from 9 s (6 atoms, 486 k-points, 7 steps) to 20 s (12 atoms, 243 k-points, 7 steps) on 16 vCPUs, summing to 59 s.", "r²SCAN single point, 19 runs: from 13 s (6 atoms, 486 k-points, spin-polarised, light settings) to 33 s (6 atoms, 800 k-points, spin-polarised, light settings) on 4 vCPUs (Intel Xeon), summing to 7.3 min.", "r²SCAN single point, 17 runs (12 atoms, spin-polarised): from 6 s (400 k-points, light settings) to 81 s (432 k-points, light settings) on 16 vCPUs, summing to 9.2 min.", "r²SCAN single point with band energies (12 atoms, 576 k-points, bands at 166 k-points, spin-polarised): 36 s on 16 vCPUs (Intel Xeon).", "Together these used 3.8 vCPU-hours."]}}